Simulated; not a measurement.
{"material": "amorphous SiO₂/largely crystalline HfO₂ with an oxide layer of 75% V and 25% Y", "family": "dipole layers between amorphous silica and largely crystalline hafnia", "design": {"dopant": "V", "codopant": "Y", "share": 25}, "added_cations_1e14_per_cm2": {"V": 5.44, "Y": 1.81}, "method": "Learned potentials made this structure. NEP89 quenched the two films, and PET-MAD relaxed them, and then, with every mass set to 25 u, melted the middle of the stack at 5000 K, held it at 3200 K for 4.5 ps, cooled it to 1400 K in 9 ps and then to 100 K, and relaxed it. r²SCAN at 500 eV (PAW, Γ point, dipole correction) then relaxed it for up to 12 steps, towards 0.12 eV/Å. Atoms tagged 0 stayed where the potentials put them, and those tagged 2 moved as one body. The undoped stacks' and crystalline oxides' values were calculated beforehand in the DFT code, with the same PAW files. A threshold shift is the vacuum step of a blank, which is the same stack with a layer of HfO₂, less this stack's.", "check_against_measurements": "This method missed its check: for six elements, differences between mean shifts were 0.32 V off, where 0.25 was allowed and predicting no change gives 0.44. That supports a large change's direction, and not its size. The other quantities are unchecked. No measured shift was compared for V. Measured with Y alone, in other stacks: −0.14 V for 0.1 nm of its oxide, and −0.22 V for 0.7 nm (Zheng et al., IEEE Transactions on Electron Devices, 2022).", "limits": "There is no silicon channel, gate metal or fixed charge, and the layer was put at the interface by hand. The potentials have no explicit long-range electrostatics. PET-MAD's energies favour large dipoles more than r²SCAN's do, so it probably exaggerates differences between layers. The slab's free faces can set its gap. The melt's height is fixed by an assumed volume for each oxide, which the added thickness mostly repeats.", "note": "This is one small glass. Its step scatters from glass to glass by 0.6 to 1.2 V, depending on the layer, so only the mean of many is a prediction. A state's shares are as the DFT code divides it among the atoms, and another division would give other shares.", "zero_of_the_shifts": "The blank only adds HfO₂ to HfO₂, which should shift nothing, yet its vacuum step lies 0.26 ± 0.05 V from that of the stack with no layer, for an unknown cause. So the zero of these shifts is unsure by about that much, and those from the blank were mostly more negative than the measured ones.", "threshold_shift_of_all_cells_V": {"mean": -0.318, "standard_error": 0.074, "cells": 126, "mean_from_the_stack_with_no_layer": -0.05}, "r2SCAN": {"vacuum_step_hafnia_less_silica_eV": -1.068, "slab_gap_eV": 2.116, "highest_filled_state_shares": {"Si": 0.0, "O": 0.94, "Hf": 0.05, "V": 0.0, "Y": 0.0}, "lowest_empty_state_shares": {"Si": 0.0, "O": 0.24, "Hf": 0.02, "V": 0.73, "Y": 0.0}, "threshold_shift_V": -0.304, "largest_force_left_eV_per_angstrom": 0.08, "dopants": {"V": {"effective_coordination_number": 3.9, "oxygen_bond_angstrom": 1.715, "share_of_its_oxygens_on_Si": 0.22, "share_of_its_oxygens_on_Hf": 0.52}, "Y": {"effective_coordination_number": 5.92, "oxygen_bond_angstrom": 2.298, "share_of_its_oxygens_on_Si": 0.23, "share_of_its_oxygens_on_Hf": 0.38}}, "Si_O_Si_bridges": 43, "oxygens_on_one_Si": 11, "O_O_bonds": 0}, "structure_from_the_learned_potentials": {"cell_angstrom": [10.5, 10.5, 30.0], "elements": "Si Si Si O Si O Si O O O O Si Si Si Si O O Si O Si Si O O Si O Si O O Si O O Si O Si O Si Si O Si Si Si O O O O O O O O Si O O O O Si O O O O O O O O O O O O O O O O O O Hf Hf O O O O O O O O O Hf O O O O O O O O Hf O O O Hf O Hf O O Hf O Hf Hf Hf O O O Hf O O Hf Hf O O Hf O O Hf Hf O O O Hf Hf O O Hf Hf O Hf O O O O Hf Hf O O Hf O O O V Y O O O O O O O O O O V O O O O V V Y V V O O O", "tags": "10111100011101110101110110100110100001000111000001010100100100000101011121111211211122212221211122121122112222222211222211212111121121211212122111111111111111111111111111", "positions_angstrom": [[3.596, 5.918, 11.246], [4.583, 10.281, 6.265], [6.174, 6.812, 11.41], [0.951, 1.39, 10.72], [9.615, 10.159, 13.6], [8.267, 3.927, 10.246], [7.96, 3.932, 8.65], [3.571, 0.845, 5.507], [2.392, 4.998, 7.769], [0.29, 4.446, 14.093], [6.082, 6.96, 9.803], [8.746, 7.607, 12.334], [2.43, 1.911, 6.024], [2.486, 1.277, 11.234], [4.712, 3.149, 10.571], [3.191, 0.523, 9.992], [4.439, 0.126, 7.868], [0.197, 1.642, 19.623], [9.932, 1.533, 7.523], [7.366, 3.902, 11.6], [10.284, 0.266, 10.607], [2.588, 5.456, 12.388], [4.771, 2.489, 9.045], [1.992, 0.762, 14.203], [6.118, 2.871, 11.353], [3.667, 1.329, 8.669], [3.052, 6.601, 9.894], [2.744, 3.464, 5.596], [8.448, 7.494, 6.822], [7.156, 7.875, 12.157], [2.496, 0.574, 12.678], [3.612, 7.319, 6.552], [9.759, 2.534, 15.862], [7.721, 10.218, 6.083], [0.664, 5.128, 5.903], [2.115, 6.365, 8.6], [6.062, 6.389, 8.29], [3.386, 2.616, 11.38], [2.249, 4.91, 6.144], [8.604, 1.15, 8.377], [9.87, 1.815, 5.919], [4.474, 4.722, 10.542], [0.255, 9.386, 9.846], [9.097, 6.154, 12.98], [9.361, 3.34, 5.582], [0.924, 1.578, 5.454], [7.606, 2.42, 8.192], [9.434, 7.773, 8.1], [8.337, 8.736, 5.781], [10.191, 7.861, 9.51], [4.711, 6.505, 7.43], [1.923, 2.398, 14.654], [7.852, 10.403, 7.696], [9.686, 0.12, 12.078], [9.651, 4.77, 6.325], [9.295, 4.494, 7.898], [0.684, 6.602, 9.315], [6.132, 10.405, 5.738], [3.072, 6.178, 5.496], [9.311, 7.565, 10.831], [4.128, 8.732, 5.966], [7.008, 7.414, 7.515], [8.808, 6.131, 5.991], [6.715, 4.896, 8.28], [2.352, 7.602, 7.561], [9.441, 8.552, 13.438], [8.712, 0.802, 5.34], [2.976, 0.045, 15.215], [2.51, 1.845, 7.651], [8.994, 0.884, 9.879], [6.79, 5.381, 11.823], [8.28, 3.572, 12.926], [8.616, 1.61, 24.587], [3.015, 6.801, 20.517], [8.28, 10.227, 20.492], [3.728, 5.673, 16.421], [6.425, 6.86, 15.634], [8.586, 3.361, 22.632], [3.951, 9.77, 18.97], [9.786, 5.175, 20.754], [0.931, 8.596, 24.66], [4.414, 6.774, 19.045], [7.289, 1.551, 20.779], [1.936, 5.125, 20.503], [4.74, 5.099, 23.117], [8.619, 8.603, 24.596], [8.583, 10.35, 22.64], [4.486, 8.506, 21.048], [5.86, 3.352, 22.82], [3.37, 1.603, 24.599], [8.588, 6.861, 22.631], [4.3, 1.574, 20.802], [0.616, 6.855, 22.831], [3.116, 3.402, 20.51], [1.674, 6.765, 15.5], [7.217, 5.173, 20.606], [3.371, 8.594, 24.587], [7.33, 6.852, 24.213], [1.546, 0.735, 19.979], [9.996, 5.107, 23.118], [1.144, 4.109, 16.964], [4.347, 3.538, 18.998], [7.324, 3.356, 24.213], [3.336, 6.832, 22.639], [8.486, 6.966, 20.415], [2.877, 10.022, 20.638], [9.996, 8.602, 23.13], [3.33, 10.356, 22.642], [3.331, 3.343, 22.633], [3.369, 5.09, 24.593], [9.996, 1.604, 23.125], [0.929, 1.605, 24.655], [0.926, 5.104, 24.651], [7.327, 10.354, 24.221], [5.63, 8.523, 19.357], [9.868, 1.809, 21.059], [0.608, 3.354, 22.834], [2.08, 10.35, 24.23], [6.18, 8.6, 24.644], [0.609, 10.352, 22.847], [8.262, 3.294, 20.549], [5.709, 5.098, 19.257], [6.175, 5.103, 24.642], [1.31, 3.003, 19.541], [8.616, 5.111, 24.583], [0.447, 4.827, 19.016], [5.569, 1.605, 19.109], [7.102, 8.459, 20.753], [1.224, 9.293, 17.826], [2.079, 6.846, 24.223], [8.139, 6.977, 16.978], [9.504, 0.048, 16.679], [4.739, 1.604, 23.122], [6.871, 6.915, 18.652], [6.177, 1.609, 24.646], [7.172, 1.464, 16.742], [9.592, 8.592, 21.094], [4.747, 8.598, 23.12], [3.005, 10.48, 17.2], [5.855, 10.353, 22.836], [9.805, 7.987, 16.413], [2.08, 3.35, 24.221], [5.862, 6.848, 22.822], [4.471, 5.058, 21.005], [6.233, 4.688, 17.078], [9.182, 4.762, 13.944], [2.496, 4.932, 14.393], [1.678, 6.471, 18.358], [1.428, 1.402, 17.193], [7.27, 9.107, 16.587], [8.283, 0.217, 14.348], [8.508, 5.155, 15.488], [4.665, 6.942, 11.955], [3.423, 8.395, 16.827], [9.005, 8.206, 18.708], [4.446, 1.268, 17.528], [9.723, 0.301, 19.118], [7.897, 0.084, 16.089], [6.869, 3.242, 18.977], [9.573, 2.952, 18.892], [6.609, 10.307, 19.103], [9.143, 5.527, 18.09], [5.403, 5.527, 15.807], [2.557, 6.964, 16.89], [8.197, 3.47, 17.12], [0.891, 2.643, 16.171], [10.09, 9.177, 17.655], [4.991, 4.716, 14.421], [1.872, 8.369, 20.642], [0.486, 0.138, 14.324]]}, "structure_after_r2SCAN": {"cell_angstrom": [10.5, 10.5, 30.0], "elements": "Si Si Si O Si O Si O O O O Si Si Si Si O O Si O Si Si O O Si O Si O O Si O O Si O Si O Si Si O Si Si Si O O O O O O O O Si O O O O Si O O O O O O O O O O O O O O O O O O Hf Hf O O O O O O O O O Hf O O O O O O O O Hf O O O Hf O Hf O O Hf O Hf Hf Hf O O O Hf O O Hf Hf O O Hf O O Hf Hf O O O Hf Hf O O Hf Hf O Hf O O O O Hf Hf O O Hf O O O V Y O O O O O O O O O O V O O O O V V Y V V O O O", "tags": "10111100011101110101110110100110100001000111000001010100100100000101011121111211211122212221211122121122112222222211222211212111121121211212122111111111111111111111111111", "positions_angstrom": [[3.531, 5.822, 11.265], [4.583, 10.281, 6.265], [6.14, 6.65, 11.44], [0.912, 1.154, 10.952], [9.582, 9.757, 13.504], [8.242, 3.862, 10.248], [7.96, 3.932, 8.65], [3.571, 0.845, 5.507], [2.392, 4.998, 7.769], [0.226, 3.732, 13.833], [6.07, 6.884, 9.836], [8.77, 7.208, 12.306], [2.43, 1.911, 6.024], [2.494, 1.06, 11.272], [4.642, 3.048, 10.604], [3.144, 0.471, 9.931], [4.439, 0.126, 7.868], [0.068, 0.578, 19.496], [9.932, 1.533, 7.523], [7.292, 3.726, 11.555], [10.185, 0.12, 10.688], [2.52, 5.282, 12.367], [4.771, 2.489, 9.045], [2.07, 0.156, 14.104], [6.056, 2.702, 11.318], [3.667, 1.329, 8.669], [3.03, 6.564, 9.92], [2.744, 3.464, 5.596], [8.448, 7.494, 6.822], [7.195, 7.609, 12.233], [2.678, 0.185, 12.605], [3.612, 7.319, 6.552], [9.717, 1.68, 15.741], [7.721, 10.218, 6.083], [0.664, 5.128, 5.903], [2.115, 6.365, 8.6], [6.062, 6.389, 8.29], [3.345, 2.448, 11.456], [2.249, 4.91, 6.144], [8.604, 1.15, 8.377], [9.87, 1.815, 5.919], [4.387, 4.61, 10.566], [0.143, 9.212, 9.985], [9.073, 5.769, 13.035], [9.361, 3.34, 5.582], [0.924, 1.578, 5.454], [7.606, 2.42, 8.192], [9.434, 7.773, 8.1], [8.337, 8.736, 5.781], [10.127, 7.709, 9.537], [4.711, 6.505, 7.43], [2.002, 1.75, 14.672], [7.852, 10.403, 7.696], [9.412, -0.083, 12.066], [9.651, 4.77, 6.325], [9.295, 4.494, 7.898], [0.672, 6.518, 9.279], [6.132, 10.405, 5.738], [3.072, 6.178, 5.496], [9.227, 7.171, 10.766], [4.128, 8.732, 5.966], [7.008, 7.414, 7.515], [8.808, 6.131, 5.991], [6.715, 4.896, 8.28], [2.352, 7.602, 7.561], [9.631, 8.163, 13.26], [8.712, 0.802, 5.34], [2.91, -0.78, 15.063], [2.51, 1.845, 7.651], [9.035, 0.869, 9.864], [6.707, 5.186, 11.834], [8.165, 3.239, 12.853], [8.454, 0.46, 24.441], [2.851, 5.712, 20.373], [8.133, 9.035, 20.316], [3.603, 4.689, 16.24], [6.294, 5.896, 15.619], [8.424, 2.211, 22.486], [3.756, 8.6, 18.799], [9.627, 4.006, 20.698], [0.769, 7.446, 24.514], [4.239, 5.66, 18.87], [7.166, 0.433, 20.541], [1.811, 4.009, 20.417], [4.578, 3.948, 22.97], [8.457, 7.452, 24.45], [8.421, 9.199, 22.494], [4.316, 7.376, 20.904], [5.698, 2.202, 22.674], [3.208, 0.453, 24.453], [8.427, 5.71, 22.485], [4.192, 0.454, 20.636], [0.454, 5.704, 22.685], [3.014, 2.257, 20.364], [1.434, 5.663, 15.46], [7.057, 4.093, 20.488], [3.209, 7.443, 24.441], [7.168, 5.701, 24.067], [1.407, -0.344, 19.854], [9.834, 3.956, 22.972], [0.999, 3.166, 17.014], [4.237, 2.418, 18.837], [7.162, 2.206, 24.067], [3.175, 5.682, 22.493], [8.319, 5.824, 20.248], [2.726, 8.91, 20.484], [9.834, 7.451, 22.984], [3.168, 9.205, 22.496], [3.169, 2.192, 22.487], [3.207, 3.939, 24.447], [9.834, 0.454, 22.979], [0.767, 0.454, 24.509], [0.764, 3.954, 24.505], [7.165, 9.203, 24.075], [5.454, 7.41, 19.234], [9.725, 0.707, 20.913], [0.446, 2.204, 22.688], [1.919, 9.2, 24.084], [6.018, 7.449, 24.498], [0.447, 9.201, 22.701], [8.132, 2.208, 20.423], [5.551, 4.007, 19.131], [6.013, 3.952, 24.496], [1.18, 1.92, 19.442], [8.454, 3.96, 24.437], [0.332, 3.775, 18.995], [5.543, 0.538, 18.95], [6.933, 7.311, 20.632], [1.101, 8.322, 17.81], [1.917, 5.696, 24.077], [8.038, 6.068, 16.911], [9.512, -0.936, 16.473], [4.577, 0.453, 22.976], [6.702, 5.83, 18.509], [6.015, 0.459, 24.5], [7.152, 0.482, 16.853], [9.446, 7.439, 20.929], [4.585, 7.447, 22.974], [2.881, 9.446, 17.046], [5.693, 9.203, 22.69], [9.744, 7.011, 16.387], [1.918, 2.2, 24.075], [5.7, 5.698, 22.676], [4.332, 3.923, 20.844], [6.083, 3.564, 16.825], [9.178, 4.273, 13.868], [2.478, 4.149, 14.126], [1.554, 5.454, 18.315], [1.362, 0.449, 17.065], [7.265, 8.181, 16.335], [8.21, -0.393, 14.302], [8.556, 4.4, 15.484], [4.634, 6.799, 11.985], [3.155, 7.369, 16.593], [8.726, 7.33, 18.592], [4.372, 0.126, 17.411], [9.589, -0.748, 18.95], [7.867, -0.802, 15.996], [6.768, 2.246, 18.836], [9.453, 1.916, 18.767], [6.446, 9.157, 18.958], [9.006, 4.629, 18.163], [5.288, 4.545, 15.654], [2.377, 5.9, 16.796], [8.126, 2.55, 17.015], [0.839, 1.76, 16.125], [9.974, 8.245, 17.598], [4.882, 3.909, 14.168], [1.713, 7.271, 20.557], [0.499, -0.28, 14.12]]}, "run_times": ["melt and quench of 2 cells with the learned potential PET-MAD, 64 runs (170 atoms): 2,615 to 6,395 s each on 4 vCPUs (AMD EPYC, Intel Xeon).", "r²SCAN relaxation, 128 runs (170 atoms): 99 to 728 s each on 16 vCPUs (AMD EPYC, Intel Xeon).", "HSE06 single point, 4 runs (170 atoms): 606 to 1,028 s each on 16 vCPUs (AMD EPYC, Intel Xeon)."]}